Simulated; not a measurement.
{"formula": "Na3Y2USe6", "space_group": "C2/m", "property": "refractive index and optical absorption", "method": {"name": "r²SCAN+rVV10 by independent particles, moved to HSE06's gap, without excitons, local fields, phonons or spin–orbit coupling", "program": "dft", "known_error": "In our test on PbTe, whose gap spin–orbit coupling nearly closes, this method falsely made it a solar cell of 28% efficiency."}, "notes": ["Spin–orbit coupling, which is left out, splits a partly filled f shell, and may change the gap and this spectrum markedly.", "The onsets share the error of HSE06's gap. We have no test on such magnets, and in our tests on four magnetic dioxides of actinides HSE06 missed the measured gap by 0.3 eV on average.", "Coordinates of k are in the reciprocal axes of the conventional cell.", "The remaining notes are on the crystal's structure and ground state.", "A partly filled 5f shell has several states in r²SCAN, and a calculation can end in one that is up to 0.1 eV per atom above the lowest, with another gap and another ranking of the magnetic orders.", "The ground state's moments on uranium are the spins alone, without the orbital moments that spin–orbit coupling brings. The real moments on uranium, and their order, may be quite different, or they may vanish.", "r²SCAN puts the filled 5f levels of uranium too high and the empty ones too low, so the real gap may be much wider than r²SCAN's.", "The ground state's two gaps alone don't show whether spin–orbit coupling has inverted the bands.", "With spin–orbit coupling a gap in r²SCAN+rVV10 is usually too narrow, unless the bands are inverted, so it needn't be nearer the real one than the gap without.", "r²SCAN+rVV10 can choose the wrong magnetic order, or give one to a crystal that really has none."], "caution": "Some of these results are doubtful; see the notes after them.", "values": {"refractive_index_at_long_wavelengths": 2.49, "electronic_permittivity": 6.22, "refractive_index_at_589_nm": 2.17, "refractive_index_at_589_nm_by_polarisation": {"along a": 2.11, "along b": 2.12, "perpendicular to the ab plane": 2.27}, "birefringence_at_long_wavelengths": 0.299, "birefringence_at_589_nm": 0.156, "abbe_number": null, "onset_of_direct_absorption_at_1_per_μm_eV": 1.16, "onset_above_band_gap_eV": 0.08, "onset_of_direct_absorption_at_10_per_μm_eV": 1.68, "direct_absorption_at_589_nm_per_μm": 3.3, "efficiency_of_an_ideal_solar_cell_0.5_μm_thick_by_direct_absorption_percent": 28.9}, "structure": {"cell": {"a": 7.201, "b": 12.476, "c": 7.284, "beta": 109.26}, "sites": [["Na", "2a", 0, 0, 0], ["Na", "4g", 0, 0.3343, 0], ["Y", "4h", 0, 0.1668, 0.5], ["U", "2d", 0, 0.5, 0.5], ["Se", "4i", 0.238, 0, 0.7359], ["Se", "8j", 0.2489, 0.3297, 0.7354]], "relaxed_in": "r²SCAN+rVV10", "starting_structure": "a calculated one from the Alexandria database"}, "ground_state": {"method": "r²SCAN+rVV10", "program": "dft", "energy_above_hull_meV_per_atom": 6, "magnetic_order": "ferromagnetic", "kind_of_order_is_decided_in_this_method": false}, "notes_on_the_results": {"notes": ["Spin–orbit coupling takes much of r²SCAN+rVV10's gap, so this spectrum, which lacks it, may be far from the real one.", "Every transition is moved up by 0.87 eV, which makes the least direct gap 1.16 eV, as in HSE06. The band gap in HSE06 is 1.09 eV, and without phonons nothing is absorbed between the two.", "The transition across r²SCAN+rVV10's least direct gap, at the zone-boundary point k = (0, 1, 0), is weak: its Kane energy 2|p|²/m is 0.12 eV, as a mean over polarisations. That is summed over the 2 transitions within about 0.03 eV of the lowest. The first transition at that point whose mean Kane energy is 1 eV or more lies 2.77 eV higher.", "The polarisations' onsets lie close together: their spread, from where one reaches 1 per μm to where all do, is 0.02 eV.", "Up to 8 eV, the mean ε₂, smoothed by 0.1 eV, has peaks of 2.9 at 1.4 eV, 0.76 at 2.4 eV, 8.5 at 4.5 eV and 8.9 at 7.2 eV.", "Light of 589 nm lies above the direct gap, so the index there is the real part of a complex one, which we haven't tested and which can change fast with the wavelength. The mean index rises by 0.1545 from 656 to 486 nm, for an Abbe number of 7.6, which doesn't count, since the crystal absorbs at or near those wavelengths.", "Sunlight (AM1.5G) offers 44.5 mA/cm² above the band gap of 1.09 eV, of which a film 500 nm thick on a mirror, with no reflection at its front, absorbs 39.8 by direct transitions. With only the radiative loss of a perfect absorber with that gap, a film's efficiency would be 28.9%. That is as uncertain as the absorption near the edge.", "The shift exceeds the gap that it corrects, so the strength of the absorption near the edge is uncertain. Where that absorption is strong, the index is uncertain too, even at long wavelengths. In a magnet one shift for all transitions is crude, and those within an ion's own shell, which colour many such crystals, are missing. With uranium, spin–orbit coupling could lower the edge by anything from almost nothing to about 1.2 eV, and no value from this spectrum is corrected for that. If p, d or f levels of uranium form a band edge, spin–orbit coupling mixes them, which can brighten a weak or forbidden transition, though not one that parity forbids. r²SCAN+rVV10 misplaces the f levels of uranium, so the transitions from or to them are unreliable.", "The remaining notes are on the crystal's structure and ground state.", "The magnetic order is undecided, since the lowest states are too close to rank with confidence.", "The gap depends on the order: in r²SCAN+rVV10 and on the same k-points, another state, with opposed spins and no net moment, has a gap that is 0.07 eV wider."]}, "run_times": {"this_property": ["HSE06 single point with band energies, 2 runs (12 atoms, 3×3×3 k-mesh, bands at 6 k-points, spin-polarised): 6.0 to 12 min each on 16 vCPUs (Intel Xeon).", "PBEsol+U single point, 2 runs (12 atoms, 8 k-points, spin-polarised): 19 s to 2.7 min each on 4 vCPUs (Intel Xeon).", "PBEsol+U search for the lowest filling of the orbitals (12 atoms, 8 k-points, spin-polarised, light settings): 2.1 min on 4 vCPUs (Intel Xeon).", "r²SCAN+rVV10 single point with independent-particle optics, 2 runs (12 atoms, 120 k-points, spin-polarised): 2.2 min (1 k-point for the optics, 38 empty bands) and 6.4 min (79 empty bands, k·p interpolation between the k-points) on 16 vCPUs.", "Together these used 7.5 vCPU-hours."]}}